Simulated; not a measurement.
{"formula": "Y6Co2Ir", "space_group": "C2/m", "property": "altermagnetism and spin splitting", "method": {"name": "r²SCAN", "program": "dft", "known_error": "Its classing of a given order agreed with a second analysis for all 137 antiferromagnets in our tests, so it is as sure as the calculated order and structure."}, "notes": ["The values leave out spin–orbit coupling.", "The remaining notes are on the crystal's structure and ground state.", "r²SCAN puts the magnetic metals Cr, Fe and Co too low in energy beside many of their compounds, so one that has been made can seem unstable, most of all where that element is among its competing phases.", "r²SCAN can give a metal moments that are too large, or that the real one lacks, and can choose the wrong order."], "caution": "The crystal's structure or ground state is in some doubt; see the notes after the results.", "structure": {"cell": {"a": 13.403, "b": 9.502, "c": 9.466, "beta": 134.79}, "sites": [["Y", "4i", 0.2364, 0, 0.4193], ["Y", "4i", 0.2424, 0, 0.0588], ["Y", "8j", 0.0009, 0.2431, 0.3257], ["Y", "8j", 0.1714, 0.3131, 0.1655], ["Co", "4i", 0.1088, 0, 0.5838], ["Co", "4i", 0.4951, 0, 0.8362], ["Ir", "2a", 0, 0, 0], ["Ir", "2d", 0, 0.5, 0.5]], "relaxed_in": "r²SCAN", "starting_structure": "a calculated one from the Alexandria database"}, "values": {"is_altermagnet": false, "largest_spin_moment_within_a_sphere_μB": 1.29}, "ground_state": {"method": "r²SCAN", "program": "dft", "energy_above_hull_meV_per_atom": 66, "magnetic_order": "antiferromagnetic"}, "notes_on_the_results": {"notes": ["In the calculated order, spins are parallel out to 2.12 Å, and opposed in all of the Co2–Co2 pairs at 3.01 Å and in none of the Co1–Co2 pairs at 3.88 Å. An element's sites are numbered as they come in the structure. The real crystal's pattern can be another.", "It isn't an altermagnet, since a translation takes one spin's atoms to the other's, which makes the two spins' bands the same at every k-point. None of the orders that were searched is one.", "The remaining notes are on the crystal's structure and ground state.", "The crystal's relaxation began in space group Immm with 18 atoms in the primitive cell, and didn't keep that symmetry.", "Against the structure on which the magnetic orders were first compared, the lowest one's relaxation strains the crystal by up to 1.2% and shifts atoms by up to 0.24 Å."]}}